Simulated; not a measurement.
{"formula": "Cu2AsS3", "space_group": "Cc", "property": "relaxed structure and formation energy", "method": {"name": "r²SCAN", "program": "dft", "known_error": "On compounds other than oxides and halides in our tests, it missed measured formation enthalpies by 0.06 eV per atom and volumes by 1.6% on average. Its competing phases and elements may have used any of our builds. Put on one zero, their energies agreed within 0.13 meV per atom in nine of ten, but about one magnetic run in fifty ended in another state."}, "notes": ["A learned potential took the relaxation's first steps, and DFT finished it. No distortion of lower symmetry was looked for, except any that an order of spins or orbitals brings, so the crystal may be unstable against one.", "The hull is built from a list of measured and predicted phases of these elements, in the same method. Most of those were relaxed by a learned potential and then loosely by DFT, which in a few left the potential's cell as it was.", "In our tests the cohesive energies of 22 transition metals missed by 0.4 eV per atom on average, and a compound carries its elements' errors in proportion.", "The states at the Fermi level are averaged over about 0.1 eV.", "A label such as Cu1 counts that element's sites, in the structure's order.", "The formation energy is relative to fcc Cu, black As (not its usual form) and orthorhombic S₈."], "values": {"formation_energy_eV_per_atom": -0.217, "energy_above_hull_meV_per_atom": 90, "cohesive_energy_eV_per_atom": 3.47, "band_gap_eV": 0.0, "states_at_fermi_level_per_eV_per_atom": 0.68, "unenhanced_sommerfeld_coefficient_mJ_per_K2_per_mol_of_atoms": 1.6, "density_g_per_cm3": 4.41, "volume_Å3_per_atom": 18.71, "magnetic_order": "none", "dimensions_of_bonding": 3, "is_polar": true, "nearest_neighbours_Å": {"As–S": 2.25, "Cu–S": 2.26}, "neighbours": {"Cu1": "4 S at 2.26 to 2.35 Å [CuS₄ tetrahedron, angles 96 to 127°]", "Cu2": "4 S (2 at 2.28, 1 at 2.31 and 1 at 2.33 Å) [CuS₄ tetrahedron, angles 106 to 113°]", "As": "3 S (1 at 2.25 and 2 at 2.29 Å) [AsS₃ trigonal pyramid]", "S1": "1 As at 2.25 Å and 2 Cu at 2.26 and 2.28 Å", "S2": "1 As at 2.29 Å and 3 Cu (1 at 2.30, 1 at 2.31 and 1 at 2.35 Å)", "S3": "3 Cu (1 at 2.28, 1 at 2.32 and 1 at 2.33 Å) and 1 As at 2.29 Å"}, "shortest_distances_of_other_pairs_Å": {"Cu–Cu": 3.49}, "lowest_mixture_of_other_formulas": [{"formula": "Cu9As4S12", "space_group": "R3", "share_of_atoms": 0.926, "formation_energy_eV_per_atom": -0.323, "structure_is_by_analogy": true}, {"formula": "As2S3", "space_group": "P2_1/c", "share_of_atoms": 0.046, "formation_energy_eV_per_atom": -0.168, "structure_is_from": "the Materials Project"}, {"formula": "S", "share_of_atoms": 0.028}], "energy_above_that_mixture_meV_per_atom": 90}, "structure": {"cell": {"a": 6.345, "b": 10.715, "c": 7.078, "beta": 111.11}, "sites": [["Cu", "4a", 0, 0.0615, 0], ["Cu", "4a", 0.0329, 0.2639, 0.5199], ["As", "4a", 0.009, 0.3743, 0.9821], ["S", "4a", 0.3748, 0.0526, 0.062], ["S", "4a", 0.3887, 0.3977, 0.1515], ["S", "4a", 0.4158, 0.2735, 0.6726]], "relaxed_in": "r²SCAN", "before_relaxation": {"source": "a calculated one from the Alexandria database", "space_group": "Cc", "cell": {"a": 6.407, "b": 10.807, "c": 7.138, "beta": 111.21}, "sites": [["Cu", "4a", 0, 0.0635, 0], ["Cu", "4a", 0.0319, 0.262, 0.5189], ["As", "4a", 0.0078, 0.3768, 0.9804], ["S", "4a", 0.3762, 0.0555, 0.0676], ["S", "4a", 0.3898, 0.3996, 0.1511], ["S", "4a", 0.4137, 0.2724, 0.6712]]}}, "notes_on_the_results": {"notes": ["Through its 4 S, each Cu shares corners with 7 Cu (Cu–S–Cu 99 to 130°) and 4 As. Through its 3 S, As shares corners with 8 Cu.", "Another structure of this formula, one from Alexandria in space group Cmc2_1, lies 18 meV per atom below the crystal. That structure has a formation energy of −0.235 eV per atom and 19.7 Å³ per atom, and is listed with 12 atoms in its primitive cell. On its own mesh of k-points, that structure's gap is zero in r²SCAN.", "No lower state came from starting with parallel or opposed spins. The first, coarse run had moments, which died in the relaxation."]}, "run_times": {"relaxation_and_ground_state": ["The learned potential PET-MAD, first guess at the structure, which DFT may not use (12 atoms): 15 s on 4 vCPUs (AMD EPYC).", "r²SCAN single point, 3 runs (12 atoms): from 19 s (160 k-points, light settings) to 29 s (45 k-points, spin-polarised) on 4 vCPUs (AMD EPYC), summing to 70 s.", "r²SCAN single point, 9 runs: from 15 s (12 atoms, 180 k-points, spin-polarised, light settings) to 23 s (24 atoms, 80 k-points, spin-polarised, light settings) on 16 vCPUs (AMD EPYC), summing to 2.9 min.", "r²SCAN relaxation, 2 runs (12 atoms, 180 k-points, spin-polarised, 6 steps): 43 to 49 s each on 16 vCPUs (AMD EPYC).", "r²SCAN single point with band energies (12 atoms, 216 k-points, bands at 272 k-points): 25 s on 16 vCPUs (AMD EPYC).", "Together these used 84 vCPU-minutes."]}}